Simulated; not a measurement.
{"formula": "MgCu5", "space_group": "R32", "property": "relaxed structure and formation energy", "method": {"name": "r²SCAN", "program": "dft", "known_error": "On alloys and other crystals with few anions or none in our tests, it missed measured formation enthalpies by 0.05 eV per atom and volumes by 1.5% on average. Its competing phases and elements may have used any of our builds. Put on one zero, their energies agreed within 0.13 meV per atom in nine of ten, but about one magnetic run in fifty ended in another state."}, "notes": ["A learned potential took the relaxation's first steps, and DFT finished it. No distortion of lower symmetry was looked for, except any that an order of spins or orbitals brings, so the crystal may be unstable against one.", "The hull is built from a list of measured and predicted phases of these elements, in the same method. Most of those were relaxed by a learned potential and then loosely by DFT, which in a few left the potential's cell as it was.", "In our tests the cohesive energies of 22 transition metals missed by 0.4 eV per atom on average, and a compound carries its elements' errors in proportion.", "The states at the Fermi level are averaged over about 0.1 eV.", "A label such as Cu1 counts that element's sites, in the structure's order.", "The formation energy is relative to hcp Mg and fcc Cu.", "The relaxed crystal is itself among the listed phases, one from the Materials Project."], "structure": {"cell": {"a": 4.505, "c": 12.682}, "sites": [["Mg", "3a", 0, 0, 0], ["Cu", "6c", 0, 0, 0.3301], ["Cu", "9e", 0.3226, 0, 0.5]], "relaxed_in": "r²SCAN", "before_relaxation": {"source": "a calculated one from the Materials Project", "space_group": "R32", "cell": {"a": 4.548, "c": 12.829}, "sites": [["Mg", "3a", 0, 0, 0], ["Cu", "6c", 0, 0, 0.3314], ["Cu", "9e", 0.3234, 0, 0.5]]}}, "values": {"formation_energy_eV_per_atom": 0.0, "energy_above_hull_meV_per_atom": 63, "cohesive_energy_eV_per_atom": 3.53, "band_gap_eV": 0.0, "states_at_fermi_level_per_eV_per_atom": 0.29, "unenhanced_sommerfeld_coefficient_mJ_per_K2_per_mol_of_atoms": 0.69, "density_g_per_cm3": 7.64, "volume_Å3_per_atom": 12.39, "magnetic_order": "none", "dimensions_of_bonding": 3, "is_polar": false, "nearest_neighbours_Å": {"Cu–Cu": 2.52, "Mg–Cu": 2.6}, "neighbours": {"Mg": "12 Cu (6 at 2.60 and 6 at 2.61 Å) [anticuboctahedron]", "Cu1": "9 Cu (3 at 2.57 and 6 at 2.60 Å) and 3 Mg at 2.60 Å [anticuboctahedron]", "Cu2": "10 Cu at 2.52 to 2.64 Å and 2 Mg at 2.61 Å [anticuboctahedron]"}, "lowest_mixture_of_other_formulas": [{"formula": "MgCu2", "space_group": "Fd-3m", "share_of_atoms": 0.5, "formation_energy_eV_per_atom": -0.126, "structure_is_from": "the Materials Project"}, {"formula": "Cu", "share_of_atoms": 0.5}], "energy_above_that_mixture_meV_per_atom": 63}, "notes_on_the_results": {"notes": ["Another structure of this formula, one built by analogy with a form of MgAu₅, in space group P-62m, lies 11 meV per atom below the crystal. That structure has a formation energy of −0.011 eV per atom and 12.5 Å³ per atom, and is listed with 6 atoms in its primitive cell. On its own mesh of k-points, that structure's gap is zero in r²SCAN.", "No lower state came from starting with parallel spins."]}, "run_times": {"relaxation_and_ground_state": ["The learned potential PET-MAD, first guess at the structure, which DFT may not use (6 atoms): 10 s on 4 vCPUs (AMD EPYC).", "r²SCAN single point, 5 runs (6 atoms): from 5 s (5×5×5 k-mesh, spin-polarised) to 21 s (11×11×11 k-mesh) on 4 vCPUs, summing to 60 s.", "r²SCAN relaxation, 2 runs (6 atoms): 14 s (11×11×11 k-mesh, 4 steps) and 16 s (448 k-points, 9 steps) on 4 vCPUs.", "r²SCAN single point with band energies (6 atoms, 675 k-points, bands at 360 k-points): 28 s on 4 vCPUs (Intel Xeon 6975P-C).", "Together these used 8.5 vCPU-minutes."]}}